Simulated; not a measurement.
{"formula": "Ta6Mo5Sb", "space_group": "Immm", "property": "electric field gradients and quadrupole couplings", "method": {"name": "r²SCAN", "program": "dft", "known_error": "In our tests on 74 crystals, 83 quadrupole couplings of various elements lay typically 10% from the measured ones, and within 25% four times in five, though small ones can be far off."}, "notes": ["The gradients are for atoms at rest. Vzz is the tensor's principal value of largest size. A coupling is the size of eQVzz/h, for the isotope's tabulated quadrupole moment Q (Stone, IAEA, INDC(NDS)-0833, 2021). A site's number counts its element's sites in the structure's order.", "Spin–orbit coupling is left out, which can move the gradients at and beside Ta and Sb. In our tests it moved some heavy elements' by next to nothing, and Bi's in Bi₂Se₃ by over half."], "caution": "Some of these results are doubtful; see the notes after them.", "structure": {"cell": {"a": 4.586, "b": 6.531, "c": 13.717}, "sites": [["Ta", "4g", 0, 0.232, 0], ["Ta", "8l", 0, 0.256, 0.3284], ["Mo", "2b", 0, 0.5, 0.5], ["Mo", "4i", 0, 0, 0.1686], ["Mo", "4j", 0.5, 0, 0.3389], ["Sb", "2c", 0.5, 0.5, 0]], "relaxed_in": "r²SCAN", "starting_structure": "a calculated one from the Alexandria database"}, "values": {"sites": {"Ta1": {"Vzz_1e21_V_per_m2": -13.5, "asymmetry": 0.91, "isotope": "181Ta", "quadrupole_coupling_size_MHz": 1035, "highest_NQR_line_MHz": 202}, "Ta2": {"Vzz_1e21_V_per_m2": 17.0, "asymmetry": 0.08, "isotope": "181Ta", "quadrupole_coupling_size_MHz": 1306, "highest_NQR_line_MHz": 280}, "Mo1": {"Vzz_1e21_V_per_m2": 15.1, "asymmetry": 0.24, "isotope": "95Mo", "quadrupole_coupling_size_MHz": 8.02, "highest_NQR_line_MHz": 2.38}, "Mo2": {"Vzz_1e21_V_per_m2": 0.43, "asymmetry": 0.23, "isotope": "95Mo", "quadrupole_coupling_size_MHz": 0.23, "highest_NQR_line_MHz": 0.068}, "Mo3": {"Vzz_1e21_V_per_m2": -5.48, "asymmetry": 0.16, "isotope": "95Mo", "quadrupole_coupling_size_MHz": 2.92, "highest_NQR_line_MHz": 0.87}, "Sb": {"Vzz_1e21_V_per_m2": 4.42, "asymmetry": 0.59, "Vzz_axis": "along b", "isotope": "121Sb", "quadrupole_coupling_size_MHz": 58.1, "highest_NQR_line_MHz": 16.4}}}, "ground_state": {"method": "r²SCAN", "program": "dft", "energy_above_hull_meV_per_atom": 44, "magnetic_order": "none"}, "notes_on_the_results": {"notes": ["By Löwdin's projections, Sb's p orbital along the axis of Vzz holds 1.14 electrons, and the two across it 1.19 each on average. These counts move charge from anions to cations, so they compare only between sites with like neighbours, and to about 0.03 electron. In our tests an imbalance of under 0.2 electron followed the gradient poorly.", "At Ta1, Ta2, Mo1, Mo2 and Mo3, a coarser mesh of k-points may change the gradient by up to a quarter, or by 0.04 × 10²¹ V/m² where it is small.", "Where the asymmetry is near 1, Vzz's sign and axis say little."]}, "run_times": {"this_property": ["r²SCAN single point with electric field gradients, 2 runs (12 atoms): 10 s (960 k-points) and 13 s (480 k-points) on 16 vCPUs.", "r²SCAN single point (12 atoms, 480 k-points): 9 s on 16 vCPUs (AMD EPYC).", "Together these used 8.5 vCPU-minutes."]}}